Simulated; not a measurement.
{"formula": "NaLiScF5", "space_group": "C2/c", "property": "effective masses", "method": {"name": "r²SCAN without spin–orbit coupling or phonons, as the bare bands' conductivity masses, averaged over each edge's carriers at 300 K", "program": "The DFT code and BoltzTraP2 26.3.1"}, "notes": ["A carrier's mass is the harmonic mean over directions.", "The distance to the next band is the least at one k-point, among the states within 0.1 eV of the edge.", "Values are capped at 50 mₑ. A heavier mass is only rough, and the interpolation's noise can make it far too light.", "The remaining notes are on the crystal's structure and ground state.", "The gap of a halide in r²SCAN is typically 25 to 35% too narrow, by our tests."], "caution": "Some of these results are doubtful; see the notes after them.", "structure": {"cell": {"a": 6.59, "b": 9.185, "c": 7.523, "beta": 112.89}, "sites": [["Na", "4e", 0, 0.3483, 0.25], ["Li", "4e", 0, 0.6864, 0.25], ["Sc", "4a", 0, 0, 0], ["F", "4e", 0, 0.089, 0.25], ["F", "8f", 0.1231, 0.1899, 0.6278], ["F", "8f", 0.1869, 0.4401, 0.9273]], "relaxed_in": "r²SCAN", "starting_structure": "a calculated one from the Alexandria database"}, "values": {"electron_mass_mₑ": 5.8, "electron_masses_by_direction_mₑ": {"at 2° from c": 2.2, "at 2° from the normal to the bc plane": 23, "along b": "over 50"}, "electron_density_of_states_mass_mₑ": 7.7, "effective_density_of_conduction_states_at_300_K_per_cm3": 5.4e+20, "conduction_bottom_at": "Γ", "distance_to_the_next_conduction_band_eV": 0.03, "hole_mass_mₑ": 6.9, "hole_masses_by_direction_mₑ": {"at 10° from the normal to the bc plane": 4.6, "along b": 7.1, "at 10° from c": 12}, "hole_density_of_states_mass_mₑ": 6.6, "effective_density_of_valence_states_at_300_K_per_cm3": 4.3e+20, "valence_top_at": "Γ", "distance_to_the_next_valence_band_eV": 0.02}, "ground_state": {"method": "r²SCAN", "program": "dft", "energy_above_hull_meV_per_atom": 26, "magnetic_order": "none"}, "notes_on_the_results": {"notes": ["Electrons, whose edge lies at Γ: 2.18 mₑ at 2° from c, 23.3 at 2° from the normal to the bc plane and 76 along b, with a harmonic mean of 5.83. Their density-of-states mass, with all bands and valleys, is 7.71 mₑ. At the edge's own wavevector, the next band lies 0.08 eV higher. Among the states within 0.1 eV of the edge, that vertical distance falls to about 0.03 eV."], "on_the_method": {"known_error": "We have no test on bands as narrow as its electrons' and holes', whose masses depend strongly on the functional, and whose real carriers often hop as small polarons."}}, "run_times": {"this_property": ["r²SCAN single point with band energies, 4 runs (16 atoms, 45 k-points): from 11 s (bands at 88 k-points) to 22 s (bands at 320 k-points) on 16 vCPUs (Intel Xeon), summing to 74 s.", "r²SCAN single point with band energies (16 atoms, 45 k-points, bands at 12 k-points): 11 s on 4 vCPUs (Intel Xeon).", "BoltzTraP2, band interpolation and Boltzmann transport (16 atoms, 15 bands, 358 irreducible k-points): 10 s on 4 vCPUs (AMD EPYC).", "Together these used 21 vCPU-minutes."]}}